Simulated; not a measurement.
{"formula": "C10H8BrNO2", "space_group": "P-1", "property": "orbital make-up of the electronic states", "method": {"name": "r²SCAN+rVV10, with Löwdin's projections of the states", "program": "our DFT code", "known_error": "In our tests on 61 crystals, our DFT code and VASP agreed within 0.05 eV on a centre and 1 point on a share nine times in ten, but another choice of orbitals often changes a share by 10 to 60% of itself, and typically moves a centre by 0.1 eV, or by 0.3 for an early metal's d and 0.7 for a metal's p."}, "notes": ["Our DFT code projects the states on free atoms' orbitals, made orthogonal by Löwdin's method, and our own script averages over energy, so counts and shares are approximate.", "A shell's centre is the mean energy of the middle 80% of its filled states, over all its element's atoms, and its marks are the means around their 10% and 90% points. Its count includes its share of the bonds, so a formally empty shell has one too.", "Energies are from the valence-band top, and states are counted down to −12 eV. A shell may have gaps between its marks, so its centre is a mean and needn't be a level. Weight in a distant band can pull a mark far out, and the centre too.", "The shares of the highest filled and the lowest empty state are means over any states that are degenerate with them. Those within 0.3 eV can differ, since a flatter band nearby can outweigh that state.", "The rest of the states lies in shells that aren't named, such as most elements' outer s, or in no orbital, as between the atoms.", "These states are calculated without spin–orbit coupling, which would split Br 4p.", "The remaining notes are on the crystal's structure and ground state.", "In a crystal of molecules, the gap in r²SCAN+rVV10 was typically 35 to 45% narrower than by G₀W₀ in our tests."], "caution": "Some of these results are doubtful; see the notes after them.", "structure": {"cell": {"a": 5.573, "b": 9.665, "c": 9.687, "alpha": 116.5, "beta": 92.76, "gamma": 100.35}, "sites": [["C", "2i", 0.0261, 0.2775, 0.2109], ["C", "2i", 0.0203, 0.1866, 0.732], ["C", "2i", 0.0444, 0.4417, 0.7278], ["C", "2i", 0.0557, 0.6722, 0.2234], ["C", "2i", 0.0736, 0.4285, 0.201], ["C", "2i", 0.1958, 0.156, 0.6321], ["C", "2i", 0.2048, 0.8419, 0.8879], ["C", "2i", 0.2193, 0.4086, 0.625], ["C", "2i", 0.2367, 0.4685, 0.116], ["C", "2i", 0.2869, 0.2654, 0.5791], ["H", "2i", 0.0114, 0.2965, 0.3305], ["H", "2i", 0.0557, 0.8984, 0.2285], ["H", "2i", 0.1791, 0.218, 0.1788], ["H", "2i", 0.2591, 0.047, 0.593], ["H", "2i", 0.3038, 0.6636, 0.0647], ["H", "2i", 0.2986, 0.4916, 0.5836], ["H", "2i", 0.3578, 0.4007, 0.0446], ["H", "2i", 0.391, 0.0513, 0.9403], ["O", "2i", 0.2292, 0.976, 0.88], ["O", "2i", 0.3576, 0.8184, 0.9666], ["N", "2i", 0.2279, 0.6146, 0.13], ["Br", "2i", 0.4846, 0.7916, 0.5669]], "relaxed_in": "r²SCAN+rVV10", "starting_structure": "a measured one from the Crystallography Open Database"}, "values": {"filled_shells": {"C 2p": {"electrons_per_atom": 2.7, "centre_eV": -5.59, "lower_mark_eV": -9.8, "upper_mark_eV": -1.3}, "H 1s": {"electrons_per_atom": 0.6, "centre_eV": -6.99, "lower_mark_eV": -10.9, "upper_mark_eV": -4.1}, "O 2p": {"electrons_per_atom": 4.6, "centre_eV": -5.76, "lower_mark_eV": -10.1, "upper_mark_eV": -3.0}, "N 2p": {"electrons_per_atom": 3.5, "centre_eV": -6.43, "lower_mark_eV": -10.6, "upper_mark_eV": -1.3}, "Br 4p": {"electrons_per_atom": 5.1, "centre_eV": -3.1, "lower_mark_eV": -6.1, "upper_mark_eV": -1.8}}, "shares_within_0.3_eV_of_the_valence_band_top_percent": {"C 2p": 84, "N 2p": 12, "H 1s": 1, "Br 4p": 1, "O 2p": 1, "the rest": 2}, "shares_within_0.3_eV_of_the_conduction_band_bottom_percent": {"C 2p": 68, "O 2p": 17, "H 1s": 6, "N 2p": 1, "the rest": 8}, "shares_of_the_highest_filled_state_percent": {"C 2p": 85, "N 2p": 12, "H 1s": 1, "O 2p": 1, "the rest": 2}, "shares_of_the_lowest_empty_state_percent": {"C 2p": 68, "O 2p": 16, "H 1s": 7, "N 2p": 2, "the rest": 7}}, "ground_state": {"method": "r²SCAN+rVV10", "program": "our DFT code", "energy_above_hull_meV_per_atom": 243, "magnetic_order": "none"}, "notes_on_the_results": {"notes": ["What a shell has below the lowest energy that is counted, as in the 2s bands of N, O and F, is left out, so its count can be short. That limit may run through a band here, so the marks and centres of H 1s, O 2p and N 2p may depend on it.", "The remaining notes are on the crystal's structure and ground state.", "Its volume ends 6% smaller than in the measured structure from which it began. The calculation leaves out thermal and zero-point expansion."]}, "run_times": {"this_property": ["Our DFT code, r²SCAN+rVV10 single point with density of states (44 atoms, 45 k-points, 490-point k-mesh for the density of states): 70 s on 16 vCPUs (AMD EPYC)."]}}